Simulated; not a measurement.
{"formula": "Li2RuH6", "space_group": "Immm", "property": "relaxed structure and formation energy", "method": {"name": "r²SCAN", "program": "dft", "known_error": "On compounds other than oxides and halides in our tests, it missed measured formation enthalpies by 0.06 eV per atom and volumes by 1.6% on average. Its competing phases and elements may have used any of our builds. Put on one zero, their energies agreed within 0.13 meV per atom in nine of ten, but about one magnetic run in fifty ended in another state."}, "notes": ["A learned potential took the relaxation's first steps, and DFT finished it. No distortion of lower symmetry was looked for, except any that an order of spins or orbitals brings, so the crystal may be unstable against one.", "The hull is built from a list of measured and predicted phases of these elements, in the same method. Most of those were relaxed by a learned potential and then loosely by DFT, which in a few left the potential's cell as it was.", "In our tests the cohesive energies of 22 transition metals missed by 0.4 eV per atom on average, and a compound carries its elements' errors in proportion.", "The formation energy leaves out zero-point energy, which matters with so much hydrogen.", "A label such as H1 counts that element's sites, in the structure's order.", "The formation energy is relative to bcc Li, hcp Ru and H₂ molecules.", "Our list of phases has no other structure of this formula, so none was compared.", "The gap in r²SCAN is typically 20 to 30% too narrow, by our tests."], "structure": {"cell": {"a": 3.023, "b": 4.696, "c": 8.894}, "sites": [["Li", "4i", 0, 0, 0.327], ["Ru", "2a", 0, 0, 0], ["H", "4h", 0, 0.3065, 0.5], ["H", "8l", 0, 0.2348, 0.1428]], "relaxed_in": "r²SCAN", "before_relaxation": {"source": "a calculated one from the Alexandria database", "space_group": "Immm", "cell": {"a": 3.021, "b": 4.688, "c": 8.844}, "sites": [["Li", "4i", 0, 0, 0.3273], ["Ru", "2a", 0, 0, 0], ["H", "4h", 0, 0.3013, 0.5], ["H", "8l", 0, 0.2371, 0.1443]]}}, "values": {"formation_energy_eV_per_atom": -0.252, "energy_above_hull_meV_per_atom": 62, "cohesive_energy_eV_per_atom": 2.86, "band_gap_eV": 1.27, "gap_is_direct": true, "least_direct_gap_eV": 1.27, "density_g_per_cm3": 3.18, "volume_Å3_per_atom": 7.01, "magnetic_order": "none", "dimensions_of_bonding": 3, "is_polar": false, "nearest_neighbours_Å": {"Ru–H": 1.68, "Li–H": 1.97}, "neighbours": {"Li": "8 H (2 at 1.97, 4 at 1.98 and 2 at 2.11 Å) [distorted LiH₈ cube]", "Ru": "8 H (4 at 1.68 and 4 at 1.76 Å) [RuH₈ cube]", "H1": "2 Ru at 1.76 Å (118° apart) and 2 Li at 2.11 Å", "H2": "1 Ru at 1.68 Å and 3 Li (1 at 1.97 and 2 at 1.98 Å)"}, "shortest_distances_of_other_pairs_Å": {"Li–Ru": 2.91, "Li–Li": 3.02, "Ru–Ru": 3.02}, "lowest_mixture_of_other_formulas": [{"formula": "Li3RuH7", "space_group": "P4_2/mnm", "share_of_atoms": 0.815, "formation_energy_eV_per_atom": -0.385, "structure_is_by_analogy": true}, {"formula": "H2", "share_of_atoms": 0.148}, {"formula": "Ru", "share_of_atoms": 0.037}], "energy_above_that_mixture_meV_per_atom": 62}, "notes_on_the_results": {"notes": ["Through its 8 H, Li shares edges with 7 Li and 5 Ru. Through its 8 H, Ru shares edges with 10 Li and 2 Ru.", "No moments survive from a start with parallel spins.", "The band gap is direct, at a point near k = (0, 0.63, 0). The valence bands are as high at the zone-boundary point k = (0, 0, 1), to within 0.01 eV. Here k is in the reciprocal axes of the conventional cell."]}, "run_times": {"relaxation_and_ground_state": ["The learned potential PET-MAD, first guess at the structure, which DFT may not use (9 atoms): 13 s on 4 vCPUs (Intel Xeon).", "r²SCAN single point, 2 runs (9 atoms): 6 s (135 k-points, spin-polarised) and 7 s (648 k-points) on 4 vCPUs (Intel Xeon).", "r²SCAN relaxation (9 atoms, 135 k-points, 8 steps): 6 s on 4 vCPUs (AMD EPYC).", "r²SCAN single point with band energies, 3 runs (9 atoms, 135 k-points): from 6 s (bands at 26 k-points) to 9 s (bands at 176 k-points) on 4 vCPUs (Intel Xeon), summing to 21 s.", "Together these used 3.5 vCPU-minutes."]}}